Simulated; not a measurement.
{"formula": "ScGeF7", "space_group": "P2_1/m", "property": "band gap under pressure", "method": {"name": "r²SCAN, from cells of slightly less and more volume with the shape and atoms relaxed, at 0 K", "program": "dft", "known_error": "In our tests of r²SCAN on nine mostly stiff crystals without moments, the gap's dE/d ln V was on average 1.0 eV from the measured one and its dE/dP 7 meV per GPa, though a soft crystal's error per GPa can be many times that."}, "notes": ["The remaining notes are on the crystal's structure and ground state.", "The gap of a halide in r²SCAN is typically 25 to 35% too narrow, by our tests."], "caution": "Some of these results are doubtful; see the notes after them.", "structure": {"cell": {"a": 5.544, "b": 5.267, "c": 7.853, "beta": 107.21}, "sites": [["Sc", "2e", 0.125, 0.25, 0.2005], ["Ge", "2e", 0.3429, 0.25, 0.7299], ["F", "2a", 0, 0, 0], ["F", "2e", 0.2697, 0.25, 0.4923], ["F", "2e", 0.4185, 0.25, 0.9614], ["F", "4f", 0.1073, 0.0031, 0.7077], ["F", "4f", 0.4206, 0.5091, 0.266]], "relaxed_in": "r²SCAN", "starting_structure": "a guess, made by putting other elements into another crystal's structure, and relaxing or resizing it with learned potentials"}, "values": {"gap_slope_with_pressure_meV_per_GPa": 107, "gap_slope_with_log_volume_eV": -9.86, "least_direct_gap_slope_with_log_volume_eV": null, "hydrostatic_bulk_modulus_GPa": 92.4}, "ground_state": {"method": "r²SCAN", "program": "dft", "energy_above_hull_meV_per_atom": 0, "band_gap_eV": 6.06, "magnetic_order": "none"}, "notes_on_the_results": {"notes": ["With 2% less and more volume (steps of 0.02 in ln V), and the shape and atoms relaxed, the pressure changes by +1.95 and −1.75 GPa, which is a bulk modulus of 92.4 GPa. Each 1% of volume changes a by 0.39%, b by 0.10% and c by 0.72%, and the angles too.", "The r²SCAN gap changes by +202 meV when squeezed and by −192 meV when stretched, so dE/d ln V is −9.86 eV and dE/dP is 106.8 meV per GPa.", "The least direct gap changes by +161 meV when squeezed and by −228 meV when stretched. Those make no single slope. The squeezed side alone gives a dE/d ln V of −8.06 eV and the stretched side −11.40, and neither counts as a result.", "Its elastic constants didn't settle whether the structure is mechanically stable, and these results are for it with its symmetry kept."]}, "run_times": {"this_property": ["r²SCAN relaxation in a fixed cell, 9 runs (18 atoms, 180 k-points): from 15 s to 35 s (both of those: 5 steps) on 16 vCPUs (AMD EPYC), summing to 3.2 min.", "r²SCAN single point with band energies, 3 runs (18 atoms, 48 k-points, bands at 70 k-points): 8 s each on 16 vCPUs (AMD EPYC), summing to 24 s.", "Together these used 58 vCPU-minutes."]}}